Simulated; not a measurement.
{"formula": "Rb2Hg2SnTe4", "space_group": "C2/m", "property": "point defect", "of": {"defect": "Te vacancy", "site": ["Te", "4i", 0.4922, 0, 0.2533]}, "method": {"name": "r²SCAN+rVV10 supercell at one k-point, searched from several starting structures in PBEsol, corrected for its size, and set against HSE06's band edges", "program": "VASP 6.6.1, with our DFT code for the band edges and the permittivity, and pydefect 0.10.1 for the correction", "known_error": "Seven anion vacancies' levels were 0.6 eV from measured ones on average; formation energies were 0.5 eV off for Schottky and Frenkel pairs, nearly all in halides, and a like calculation of neutral oxygen vacancies was 0.8 eV off."}, "notes": ["Only the nearest neighbours are listed, so longer bonds may be left out."], "caution": "Some of these results are doubtful; see the notes after them.", "values": {"host_band_gap_eV": 0.75, "stable_charges": [0], "further_charges_may_be_stable": true, "transition_levels": [], "formation_energy_with_fermi_level_at_valence_band_top_eV": {"+2": 0.21, "0": 0.07}, "formation_energy_with_fermi_level_in_mid_gap_eV": 0.07, "growth_for_these_energies": {"favours_the_defect": "most", "chemical_potentials_from_elements_at_0_K_eV": {"Te": -0.44}, "in_equilibrium_with": ["the phases into which the crystal would decompose, in its place", "elemental Hg", "solid Rb₂HgSnTe₄ from the Materials Project", "solid SnTe from the Materials Project", "solid Rb₃SnTe₃ (structure by analogy)"]}, "opposite_growth": {"chemical_potentials_from_elements_at_0_K_eV": {"Te": -0.33}, "in_equilibrium_with": ["the phases into which the crystal would decompose, in its place", "elemental Hg", "solid Rb₂HgSnTe₄ from the Materials Project", "solid SnTe from the Materials Project", "solid Rb₂Hg₃Te₄ from the Materials Project"], "adds_to_formation_energy_eV": 0.11}}, "structure": {"cell": {"a": 17.044, "b": 4.646, "c": 8.559, "beta": 109.46}, "sites": [["Rb", "4i", 0.1297, 0, 0.5712], ["Hg", "4i", 0.334, 0, 0.0225], ["Sn", "2a", 0, 0, 0], ["Te", "4i", 0.2006, 0, 0.1894], ["Te", "4i", 0.4922, 0, 0.2533]], "relaxed_in": "r²SCAN+rVV10", "starting_structure": "a calculated one from the Alexandria database"}, "ground_state": {"method": "r²SCAN+rVV10", "program": "our DFT code", "energy_above_hull_meV_per_atom": 28, "magnetic_order": "none"}, "notes_on_the_results": {"notes": ["Charges from +2 to 0 were calculated, in a supercell of 54 atoms whose images lie 12.1 Å apart. There, at one mean-value k-point, away from Γ, VASP relaxed eight defect structures with PBEsol, and then, with r²SCAN+rVV10, the best at each charge that the defect held. A relaxation stops, often at its first step in the second functional, once it is predicted to gain under 4 meV more in the first or 8 meV in the second, and that gain is counted. One that runs out of steps may have up to 50 meV left. The size correction (after Kumagai and Oba) uses a static permittivity of 11 to 76 by axis. Of two sites it is on the one that is lowest at a charge of +2, by 0.53 eV in PBEsol. Its other charges were started only there, and on another site its levels may differ.", "Aligned by the mean electrostatic potential, HSE06's valence-band top lies 0.16 eV below r²SCAN+rVV10's, and its conduction-band bottom 0.25 eV above r²SCAN+rVV10's, whose gap is 0.34 eV with the supercell's settings. These values leave out spin–orbit coupling, which hardly changes the ground state's gap. Unless it is said below, a deep level stays put while those edges move, so its depth changes by that edge's shift.", "The defect is neutral at every Fermi level, with no level in the gap. No positive state was found to be stable in the gap (though the crossing (+2/0) lies only 0.07 eV inside the valence band).", "At a charge of 0, one Hg atom nearby moves 1.1 Å towards the site, and then has 2 Sn at 3.20 Å, 3 Te at 3.55 to 3.67 Å and 2 Rb at 3.89 Å.", "At a charge of +2 it or the atoms near it can rearrange, but the best such structure that was found misses being stable by 0.14 eV where it comes nearest: one Hg atom nearby moves 1.3 Å, and then has 4 Te at 2.82 to 3.03 Å and 2 Sn at 3.28 to 3.38 Å, while 2 other Hg atoms move 0.7 to 1.3 Å.", "These energies put the crystal 28 meV per atom above its competing phases of other formulas, which is within the functional's error, so it is taken as level with them, which narrows the chemical potentials' range or fixes them.", "No run was made at a negative charge, since the search stops where PBEsol shows no level of the defect's own for more electrons, so such a state isn't ruled out. Not every starting structure settled in the search for a distortion that traps an electron at a charge of +2, so a lower state at a charge of +1 may have been missed.", "These further numbers aren't settled. At a charge of +1 the search for a trapped electron found one that is bound by 0.12 eV, but its level reached the gap's other edge, where this method can't follow it.", "The remaining notes are on the crystal's structure and ground state.", "In r²SCAN+rVV10, a gap as narrow as this crystal's is often half the real one, or less."]}, "run_times": {"this_property": ["Our DFT code, r²SCAN single point, 2 runs (9 atoms): 14 s (36 k-points) and 34 s (135 k-points) on 4 vCPUs (Intel Xeon).", "Our DFT code, r²SCAN single point with band energies, 2 runs (9 atoms, 80 k-points): 13 s (bands at 63 k-points) and 17 s (bands at 142 k-points) on 16 vCPUs (Intel Xeon).", "Our DFT code, r²SCAN single point with band energies, 2 runs (9 atoms, 80 k-points): 36 s (bands at 4 k-points) and 46 s (bands at 30 k-points) on 4 vCPUs (Intel Xeon).", "Our DFT code, HSE06 single point with band energies (9 atoms, 72 k-points, bands at 7 k-points): 3.4 min on 32 vCPUs (Intel Xeon).", "Our DFT code, r²SCAN DFPT Γ-point phonons, permittivity and Born charges with their ground state (9 atoms, 80 k-points, 640-point k-mesh for the density and further k-points of its own for the field's response): 5.3 min on 16 vCPUs (Intel Xeon).", "Our DFT code, r²SCAN DFPT Γ-point phonons with their ground state (9 atoms, 288 k-points): 3.2 min on 16 vCPUs (Intel Xeon).", "pydefect, finite-size charge corrections, 9 runs: 2 to 7 s each on 4 vCPUs, summing to 32 s.", "Its runs, timed or not, include those on the perfect crystal, and any on an element, but not those behind its hull of competing phases."]}}